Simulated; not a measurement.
{"formula": "Ga3AsSe3", "space_group": "Cm", "property": "effective masses", "method": {"name": "r²SCAN+rVV10 without spin–orbit coupling or phonons, as the bare bands' conductivity masses, averaged over each edge's carriers at 300 K", "program": "The DFT code and BoltzTraP2 26.3.1", "known_error": "In our tests against HSE06 with spin–orbit coupling, r²SCAN's mean masses were 8% off for the electrons of 12 semiconductors and 13% off for the holes of nine, which were mostly too light."}, "notes": ["A carrier's mass is the harmonic mean over directions.", "The distance to the next band is the least at one k-point, among the states within 0.1 eV of the edge.", "Coordinates of k are in the reciprocal axes of the conventional cell."], "caution": "The crystal's structure or ground state is in some doubt; see the notes after the results.", "structure": {"cell": {"a": 12.975, "b": 3.88, "c": 6.787, "beta": 99.2}, "sites": [["Ga", "2a", 0, 0, 0], ["Ga", "2a", 0.2313, 0, 0.7664], ["Ga", "2a", 0.4937, 0, 0.5056], ["As", "2a", 0.4231, 0, 0.8157], ["Se", "2a", 0.1821, 0, 0.0816], ["Se", "2a", 0.6821, 0, 0.5427], ["Se", "2a", 0.9213, 0, 0.3095]], "relaxed_in": "r²SCAN+rVV10", "starting_structure": "a calculated one, made by putting other elements into a structure from the Materials Project or the Crystallography Open Database and relaxing it with the learned potential PET-OMat"}, "values": {"electron_mass_mₑ": 0.14, "electron_masses_by_direction_mₑ": {"along b": 0.11, "at 2° from c": 0.12, "at 2° from the normal to the bc plane": 0.22}, "electron_density_of_states_mass_mₑ": 0.13, "effective_density_of_conduction_states_at_300_K_per_cm3": 1.2e+18, "conduction_bottom_at": "Γ", "distance_to_the_next_conduction_band_eV": 0.57, "hole_mass_mₑ": 0.77, "hole_masses_by_direction_mₑ": {"along b": 0.3, "along [10−1]": 3.3, "at 24° from the normal to the ab plane": 4.5}, "hole_density_of_states_mass_mₑ": 2.3, "effective_density_of_valence_states_at_300_K_per_cm3": 8.8e+19, "valence_top_at": "near k = (0.8, 0, −0.14)", "distance_to_the_next_valence_band_eV": 0.77}, "ground_state": {"method": "r²SCAN+rVV10", "program": "dft", "energy_above_hull_meV_per_atom": 10, "magnetic_order": "none"}, "notes_on_the_results": {"notes": ["The remaining notes are on the crystal's structure and ground state.", "At its size, the gap in r²SCAN+rVV10 is typically 20 to 40% too narrow, by our tests, and can be under half the real one."]}, "run_times": {"this_property": ["r²SCAN+rVV10 single point with band energies, 5 runs (7 atoms, 128 k-points): from 10 s (bands at 91 k-points) to 19 s (bands at 320 k-points) on 16 vCPUs (AMD EPYC), summing to 68 s.", "r²SCAN+rVV10 single point with band energies (7 atoms, 128 k-points, bands at 1 k-point): 17 s on 4 vCPUs (AMD EPYC).", "BoltzTraP2, band interpolation and Boltzmann transport (7 atoms, 2 bands, 571 irreducible k-points): 7 s on 4 vCPUs (AMD EPYC).", "Together these used 20 vCPU-minutes."]}}